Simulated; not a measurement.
{"formula": "UPH", "space_group": "P-6m2", "property": "Bader charges", "method": {"name": "r²SCAN, with Bader's analysis of the density", "program": "our DFT code", "known_error": "In our tests on over 100 crystals, our DFT code's and VASP's mean charges of an element differed by 0.01 e in the median, and by about 0.3 e at most, in perchlorates, where our DFT code's match a calculation with all the electrons."}, "notes": ["A Bader charge is not an oxidation state: in a salt it's usually smaller, and in an alloy it also counts how the atoms share the space.", "Our own script averages the atoms' charges, and gives any maximum of the density on a bond between two like atoms of a non-metal or metalloid to those atoms.", "Electrons between the atoms, as in an electride, count as an atom's unless the density has a maximum there.", "The values leave out spin–orbit coupling.", "The remaining notes are on the crystal's structure and ground state.", "A partly filled 5f shell has several states in r²SCAN, and a calculation can end in one that is up to 0.1 eV per atom above the lowest, with another gap and another ranking of the magnetic orders. In our tests, r²SCAN's volumes for metals with moments on uranium ran from 4% too small to 7% too large.", "DFT can miss strong correlation in the 5f bands of uranium, so the real states at the Fermi level may be quite different.", "r²SCAN can give a metal moments that are too large, or that the real one lacks, and can choose the wrong order."], "caution": "The crystal's structure or ground state is in some doubt; see the notes after the results.", "values": {"mean_charges_e": {"U": 1.85, "P": -1.31, "H": -0.54}, "mean_basin_volumes_Å3": {"U": 18.8, "P": 22.9, "H": 6.1}}, "structure": {"cell": {"a": 3.849, "c": 3.73}, "sites": [["U", "1a", 0, 0, 0], ["P", "1d", "1/3", "2/3", 0.5], ["H", "1e", "2/3", "1/3", 0]], "relaxed_in": "r²SCAN", "starting_structure": "a calculated one, made by putting other elements into a structure from the Materials Project or the Crystallography Open Database and relaxing it with the learned potential PET-OMat"}, "ground_state": {"method": "r²SCAN", "program": "our DFT code", "energy_above_hull_meV_per_atom": 63, "magnetic_order": "ferromagnetic"}, "notes_on_the_results": {"notes": ["The remaining notes are on the crystal's structure and ground state.", "The crystal lies 63 meV per atom above another structure of this formula, one built by analogy with a form of CePH, in space group P6_3/mmc.", "The ground state's moments on uranium are the spins alone, without the orbital moments that spin–orbit coupling brings. The real moments on uranium, and their order, may be quite different, and in many such metals they vanish.", "Spin–orbit coupling takes the ground state's density of states at the Fermi level from 0.06 to 0.19 per eV per atom."]}, "run_times": {"this_property": ["Our DFT code, r²SCAN single point with Bader charges (3 atoms, 5,202 k-points, spin-polarised): 2.1 min on 4 vCPUs (Intel Xeon)."]}}